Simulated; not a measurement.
{"formula": "BaCu2GeS4", "space_group": "P3_121", "property": "relaxed structure and ground state", "method": {"name": "HSEsol", "program": "dft", "in_general": "The crystal is relaxed with density functional theory in a plane-wave PAW code, using HSEsol, a hybrid of PBEsol with a quarter of exact exchange at short range, with spin. DFT starts from a learned potential's guess (PET-MAD or PET-OMat) where that lies near the starting structure, and from the starting structure too where the guess goes far. A few collinear magnetic orders are tried wherever a moment survives, and the relaxation keeps the starting symmetry unless such an order lowers it. All this is at 0 K, for perfectly ordered crystals, without zero-point energy, spin–orbit coupling, a Hubbard U or long-range dispersion forces. Here r²SCAN relaxes each crystal first and searches its magnetic orders. HSEsol then relaxes it again on a coarser k-mesh, and its energy is corrected to the usual mesh by the change that r²SCAN shows between the two. In HSE06, where we tested it, that leaves an error of about 2 meV per atom in an insulator, and up to 20 in a metal. Where both functionals give a crystal no moments and a gap of over 0.15 eV, and r²SCAN shows that the coarser mesh displaces its structure, that is corrected in the same way.", "caveats": ["HSEsol keeps HSE06's screening length, which HSE06's authors chose partly by its agreement with 13 solids' measured band gaps, and this crystal may have been among them."]}, "structure": {"cell": {"a": 6.175, "c": 15.335}, "sites": [["Ba", "3a", 0.436, 0, "1/3"], ["Cu", "6c", 0.0707, 0.4198, 0.4222], ["Ge", "3b", 0.2874, 0, "5/6"], ["S", "6c", 0.0418, 0.5262, 0.0531], ["S", "6c", 0.0938, 0.763, 0.4971]], "relaxed_in": "HSEsol", "starting_structure": "a measured one from the Crystallography Open Database", "before_relaxation": {"space_group": "P3_1", "cell": {"a": 6.215, "c": 15.534}, "sites": [["Ba", "3a", 0, 0.4363, 0], ["Cu", "3a", 0.0746, 0.4109, 0.7561], ["Cu", "3a", 0.4083, 0.075, 0.9097], ["Ge", "3a", 0, 0.286, 0.4991], ["S", "3a", 0.0379, 0.5199, 0.3892], ["S", "3a", 0.0931, 0.7626, 0.8316], ["S", "3a", 0.3298, 0.2375, 0.5051], ["S", "3a", 0.5166, 0.037, 0.2816]]}}, "values": {"volume_Å3_per_atom": 21.1, "density_g_per_cm3": 4.58, "formation_energy_eV_per_atom": -1.002, "band_gap_eV": 2.5, "least_direct_gap_eV": 2.53, "magnetic_order": "none"}, "measured": ["Measured at an unlisted temperature, in space group P3_1: a = 6.215 Å and c = 15.534 Å (Zeitschrift für Naturforschung B 34, 386, 1979; COD 7221250). The relaxed volume is 2.5% smaller. The relaxed crystal is more symmetric than the measured one: its cell's shape differs by strains of up to 0.4%, and its atoms are displaced by up to 0.09 Å."], "notes_on_the_results": {"notes": ["Relaxed BaCu₂GeS₄: space group P3_121, 24 atoms in the primitive cell, 21.10 Å³ per atom, 4.58 g/cm³", "The crystal began in space group P3_1 with 24 atoms in the primitive cell, and ended within 0.03 Å of this higher symmetry.", "Neighbours: Ba has 8 S at 3.13 to 3.22 Å. Cu has 4 S (2 at 2.32, 1 at 2.35 and 1 at 2.38 Å) [CuS₄, with angles of 96 to 131°]. Ge has 4 S (2 at 2.21 and 2 at 2.22 Å) [GeS₄ tetrahedron, angles 105 to 116°]. S1 has 1 Ge at 2.21 Å, 2 Cu at 2.32 and 2.38 Å and 2 Ba at 3.18 and 3.22 Å. S2 has 1 Ge at 2.22 Å, 2 Cu at 2.32 and 2.35 Å and 2 Ba at 3.13 and 3.16 Å. The shortest Ba–Cu distance is 3.42 Å, Cu–Ge 3.64 Å and Ba–Ge 3.95 Å.", "DFT ends in this structure both from the starting structure and from a learned potential's guess. Those two relaxations were in r²SCAN, from whose result HSEsol went on.", "Formation energy: −1.002 eV per atom, from bcc Ba (space group Im-3m), fcc Cu (space group Fm-3m), Ge (space group Fd-3m) and orthorhombic S₈ (space group Fddd).", "Magnetism: no moments.", "r²SCAN had relaxed the crystal to 21.63 Å³ per atom.", "The first relaxation, in r²SCAN, raised the starting structure's symmetry, so HSEsol began with the higher symmetry.", "Band gap (HSEsol): 2.50 eV, indirect, from a point near k = (0, 0, 0.19) to K. The least direct gap is 2.53 eV, at Γ. On this structure r²SCAN's gap is 1.66 eV, and direct. Here k is in the reciprocal axes of the conventional cell."], "on_the_method": {"caveats": ["It was published in P3₁, but has P3₁21 within 0.1 Å."]}}, "run_times": {"this_calculation": ["The learned potential PET-MAD, first guess at the structure, which DFT may not use (24 atoms): 11 s on 4 vCPUs (Intel Xeon).", "r²SCAN single point, 2 runs (24 atoms, 32 k-points, spin-polarised): 11 to 16 s each on 16 vCPUs (AMD EPYC).", "r²SCAN single point, 3 runs (24 atoms): from 10 s (9 k-points) to 34 s (72 k-points) on 4 vCPUs (AMD EPYC), summing to 71 s.", "r²SCAN relaxation, 2 runs (24 atoms): 9 s (12 k-points, 4 steps) and 16 s (32 k-points, 7 steps) on 16 vCPUs (AMD EPYC).", "HSEsol relaxation (24 atoms, 9 k-points, 4 steps): 3.1 min on 16 vCPUs (AMD EPYC).", "r²SCAN single point with band energies, 2 runs (24 atoms, 36 k-points): 14 s (bands at 33 k-points) and 17 s (bands at 12 k-points) on 16 vCPUs.", "r²SCAN single point with band energies (24 atoms, 36 k-points, bands at 11 k-points): 46 s on 4 vCPUs (AMD EPYC).", "HSEsol single point with band energies (24 atoms, 36 k-points, bands at 2 k-points): 2.7 min on 16 vCPUs (AMD EPYC).", "Together these used 2.1 vCPU-hours."]}}